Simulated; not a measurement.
{"title": "On MgCl₂(10-14), one Mg atom takes 2 HCOO in exchange for the surface's halide", "sort": "ligand exchange", "process": "A model of a step in thermal atomic layer etching. Materials and reagents are varied systematically, so this pair needn't be a known or workable etch.", "surface": "MgCl₂(10-14). The reacting atom is one of the top Mg atoms, chosen for its low coordination. It starts with 5 Cl as neighbours, of which no Cl is terminal.", "notation": "Each energy is that of its equation's right side less the left, so it's negative where energy is released. What isn't in square brackets is a gas.", "series": [{"series": "On chlorides, heavier halides and chlorinated surfaces, a metal atom takes 2 HCOO in exchange for the surface's halide", "what_changes": "the surface", "here": "MgCl₂(10-14)"}, {"series": "On the (10-14) face of a dichloride of the CdCl₂ type, a metal atom takes 2 HCOO in exchange for the surface's halide", "what_changes": "the compound", "here": "MgCl₂"}, {"series": "On MgCl₂(10-14), one Mg atom takes 2 of an anionic ligand in exchange for the surface's halide", "what_changes": "the ligand", "here": "HCOO"}, {"series": "On MgCl₂(10-14), one Mg atom takes one HCOO after another", "what_changes": "their number", "here": 2}, {"series": "On chlorides, heavier halides and chlorinated surfaces, a metal atom takes as many HCOO as its valence", "what_changes": "the surface", "here": "MgCl₂(10-14)"}], "method": {"slab": "The slab was cut from the crystal, at r²SCAN+rVV10's lattice, as a stoichiometric and nonpolar one whose ending the learned potential PET-MAD chose. Both its sides were relaxed in r²SCAN+rVV10 before its lowest atoms were held. For this record DFT relaxed all but the 18 held atoms of the slab's 72 (Mg₂₄Cl₄₈), in a periodic cell of 13.03 by 13.03 Å at 113° (1.56 nm²) that is 27.5 Å high.", "dft": "Plane-wave PAW DFT in our DFT code, with a cutoff of 570 eV (around which the plane waves fade out), the Γ point alone, Gaussian smearing of 0.02 eV and a dipole correction. Each gas is one molecule in a box, at the same cutoff. Structures were converged on r²SCAN+rVV10's own forces, to 0.03 eV/Å unless a doubt says otherwise, by our optimiser, in which a learned potential only chooses the next point. Each energy is then a single point with a search for lower electronic states, magnetic ones included. The values in HSE06-D3(BJ), rev-vdW-DF2, RPBE and ωB97M-V are such single points on r²SCAN+rVV10's structures, and not those methods' own minima or saddles. RPBE has no dispersion term, so can put a state that dispersion binds, as it does a large adsorbed molecule, far too high.", "search": "Each changed surface was searched with the potential PET-MAD-S 1.6, learned from r²SCAN without spin, with D3(BJ) added, in 144 to 480 relaxations from random starts, short hot dynamics, ligands placed anew and hops of anions. Only forms in which every ligand is whole and bonded to the reacting atom, and no other metal atom has moved by over 1.6 Å, were counted. Those counts include a deeper search, from new starts and with more moves of anions, for the surface with 2 HCOO on its Mg atom and 2 Cl fewer and the surface without its Mg atom and 2 Cl. The vacancy was also searched without the limit on moves, which gained 0.1 eV at most. Molecules' shapes and spins were searched with the learned potential OrbMol-v2. DFT relaxed the lowest one or few of each, and its own lowest is given. A lower form may exist.", "crystal": "The bulk crystal is MgCl₂ in the space group R-3m, relaxed in r²SCAN+rVV10, with a 7×7×7 mesh of k-points."}, "known_errors": ["This sort missed our check against the temperatures at which chlorosilanes and TiCl₄ begin to etch fluoride powders, which tests only an order. Over 17 cases, the energy of an atom's whole removal from one flat face in r²SCAN+rVV10 put 28 of 38 like pairs (74%) in the measured order, where the mark was 75% and chance gives 50%. Those cases rest on seven slabs, and no other ligand or sort of surface was tested.", "A search with twice the effort and another seed led DFT to a form of one of the changed surfaces over 0.1 eV lower in 11 of 46 repeated cases (by up to 1.33 eV). Those repeats were made without any deeper search. On halides, slabs with 1.5 to 2.1 times the atoms changed 12 cases' energies by 0.076 eV on average (2.1% of their mean size), and by at most 0.22. VASP, on the same structures and where it found the same total moments, changed 26 cases' energies by 0.035 eV on average (1.3% of their mean size), and by at most 0.18. A finer k-mesh changed 24 cases' energies by 0.007 eV on average (0.2% of their mean size), and by at most 0.08.", "With two or more ligands on the atom, one search alone can miss a far lower form. ", "Molecules and crystals passed our check of the changes between like cases, against measured or tabulated enthalpies, which include the vibrations that these energies lack. r²SCAN+rVV10's mean errors, with their shares of the enthalpies' mean size, were 0.17 eV (5%) for 19 sublimations of halides, 0.10 eV (9%) for 13 gaseous dimers and adducts, 0.31 eV (33%) for 9 gas reactions that each exchange two to four F for Cl (half of it from InF₃ alone) and 0.33 eV (35%) for 4 reactions that form gaseous acetylacetonates. In the first two groups its values mostly lie above the enthalpies. On r²SCAN+rVV10's structures the four shares were 4, 8, 50 and 52% in HSE06-D3(BJ); 11, 10, 39 and 46% in rev-vdW-DF2; 43, 42, 41 and 53% in RPBE; 4, 5, 35 and 24% in ωB97M-V.", "Energies are electronic ones, extrapolated to no smearing, with no zero-point, thermal or entropy terms and no spin–orbit coupling. They hold for this slab and coverage, and the slab's size wasn't varied for this case.", "These are differences between minima. No barrier was calculated, nor any decomposition of the ligands, and each gas is the one written molecule, though some would condense or form larger ones."], "values": [{"quantity": "energy to take up the last ligand from its acid", "definition": "[the surface with 1 HCOO on its Mg atom and 1 Cl fewer] + HCOOH → [the surface with 2 HCOO on its Mg atom and 2 Cl fewer] + HCl", "eV": {"r²SCAN+rVV10": -0.2, "HSE06-D3(BJ)": -0.08, "rev-vdW-DF2": -0.15, "RPBE": 0.15, "ωB97M-V": -0.2}, "agreement": "The 4 methods with dispersion agree on the sign, and span 0.12 eV, or 60% of r²SCAN+rVV10's value. RPBE, without dispersion, has the opposite sign to r²SCAN+rVV10."}, {"quantity": "energy for the atom to leave with its ligands", "definition": "[the surface with 2 HCOO on its Mg atom and 2 Cl fewer] → [the surface without its Mg atom and 2 Cl] + Mg(HCOO)₂", "eV": {"r²SCAN+rVV10": 3.28, "HSE06-D3(BJ)": 3.25, "rev-vdW-DF2": 2.9, "RPBE": 1.43, "ωB97M-V": 3.34}, "agreement": "The 4 methods with dispersion agree on the sign, and span 0.44 eV, or 13% of r²SCAN+rVV10's value. RPBE, without dispersion, has the same sign as r²SCAN+rVV10."}, {"quantity": "energy for the atom to leave as its plain halide", "definition": "[the starting surface] → [the surface without its Mg atom and 2 Cl] + MgCl₂", "eV": {"r²SCAN+rVV10": 3.39, "HSE06-D3(BJ)": 3.48, "rev-vdW-DF2": 3.07, "RPBE": 1.98, "ωB97M-V": 3.39}, "agreement": "The 4 methods with dispersion agree on the sign, and span 0.41 eV, or 12% of r²SCAN+rVV10's value. RPBE, without dispersion, has the same sign as r²SCAN+rVV10."}, {"quantity": "energy of the whole removal from this site", "definition": "[the starting surface] + 2 HCOOH → [the surface without its Mg atom and 2 Cl] + Mg(HCOO)₂ + 2 HCl", "eV": {"r²SCAN+rVV10": 2.91, "HSE06-D3(BJ)": 3.11, "rev-vdW-DF2": 2.62, "RPBE": 1.71, "ωB97M-V": 2.96}, "agreement": "The 4 methods with dispersion agree on the sign, and span 0.49 eV, or 17% of r²SCAN+rVV10's value. RPBE, without dispersion, has the same sign as r²SCAN+rVV10."}, {"quantity": "energy of the whole removal from the bulk crystal", "definition": "[one Mg atom's share of the bulk crystal] + 2 HCOOH → Mg(HCOO)₂ + 2 HCl", "eV": {"r²SCAN+rVV10": 2.23, "HSE06-D3(BJ)": 2.41, "rev-vdW-DF2": 1.97, "RPBE": 1.25, "ωB97M-V": 2.27}, "agreement": "The 4 methods with dispersion agree on the sign, and span 0.44 eV, or 20% of r²SCAN+rVV10's value. RPBE, without dispersion, has the same sign as r²SCAN+rVV10."}], "states": {"about": "All of these are r²SCAN+rVV10's, unless a key names another method. An atom's number is its place in the cell, and a bonded neighbour is any atom within about 1.3 times the sum of the covalent radii. A slab's gap and edges are those of the whole thin slab at its k-points, surface states and underside included, so they aren't the material's own. Where a molecule has no bound empty level, its LUMO is a state of its box. The dipole is the whole cell's, and is positive where its positive end is on top. Numbers differ from state to state. Positions are those of the reacting atom, its ligands and their bonded neighbours, or of the atoms around a vacancy, with the vacuum along +z.", "each": [{"state": "the starting surface", "formula": "Mg₂₄Cl₄₈", "bonded_neighbours_Å": {"Mg24": "Cl66 2.39, Cl61 2.39, Cl48 2.44, Cl58 2.56, Cl59 2.56"}, "bonds_that_tie_it_to_the_surface_Å": {"Mg24": [2.39, 2.39, 2.44, 2.56, 2.56]}, "bader_charges_e": {"Mg24": 1.74}, "gap_eV": {"r²SCAN+rVV10": 6.11, "HSE06-D3(BJ)": 6.69}, "band_edges_from_the_vacuum_eV": {"r²SCAN+rVV10": {"highest_filled": -7.84, "lowest_empty": -1.73}, "HSE06-D3(BJ)": {"highest_filled": -8.43, "lowest_empty": -1.74}}, "dipole_e_Å": 0.01, "positions_Å": "Mg24 9.83 1.74 13.87; Cl48 9.98 1.96 11.45; Cl58 9.31 4.24 13.98; Cl59 12.34 2.24 13.98; Cl61 10.53 -0.49 14.39; Cl66 7.51 1.51 14.39"}, {"state": "the surface with 1 HCOO on its Mg atom and 1 Cl fewer", "formula": "Mg₂₄CHO₂Cl₄₇", "other_starts_relaxed_by_dft_lie_higher_by_eV": [0.0, 0.0, 0.17], "bonded_neighbours_Å": {"Mg24": "O74 2.15, Cl60 2.37, Cl65 2.40, Cl48 2.40, Cl58 2.56"}, "bonds_that_tie_it_to_the_surface_Å": {"Mg24": [2.37, 2.4, 2.4, 2.56]}, "ligands'_bonds_to_metal_atoms_Å": ["HCOO: O72–Mg15 2.02, O74–Mg20 2.06, O74–Mg24 2.15"], "rise_from_its_starting_place_Å": -0.15, "bader_charges_e": {"Mg24": 1.74, "O72": -1.3, "O74": -1.42, "sum over the ligands": -0.91}, "gap_eV": {"r²SCAN+rVV10": 5.48, "HSE06-D3(BJ)": 6.57}, "dipole_e_Å": 0.05}, {"state": "the surface with 2 HCOO on its Mg atom and 2 Cl fewer", "formula": "Mg₂₄C₂H₂O₄Cl₄₆", "other_starts_relaxed_by_dft_lie_higher_by_eV": [0.16, 0.16, 0.22], "bonded_neighbours_Å": {"Mg24": "O77 2.04, O73 2.23, Cl59 2.35, Cl64 2.42, Cl48 2.44"}, "bonds_that_tie_it_to_the_surface_Å": {"Mg24": [2.35, 2.42, 2.44]}, "ligands'_bonds_to_metal_atoms_Å": ["HCOO: O71–Mg15 2.03, O73–Mg20 2.01, O73–Mg24 2.23", "HCOO: O75–Mg17 2.07, O75–Mg23 2.16, O77–Mg24 2.04"], "rise_from_its_starting_place_Å": 0.07, "bader_charges_e": {"Mg24": 1.75, "O71": -1.3, "O73": -1.42, "O75": -1.42, "O77": -1.3, "sum over the ligands": -1.82}, "gap_eV": {"r²SCAN+rVV10": 5.37, "HSE06-D3(BJ)": 6.47}, "band_edges_from_the_vacuum_eV": {"r²SCAN+rVV10": {"highest_filled": -7.81, "lowest_empty": -2.44}, "HSE06-D3(BJ)": {"highest_filled": -8.39, "lowest_empty": -1.93}}, "dipole_e_Å": 0.04, "positions_Å": "Mg15 13.03 -0.34 14.15; Mg17 9.35 4.42 11.50; Mg20 12.41 2.39 11.57; Mg23 6.84 3.75 13.68; Mg24 10.01 1.71 13.94; Cl48 9.94 1.99 11.51; Cl59 10.66 -0.49 14.46; Cl64 7.62 1.62 14.34; O71 13.21 1.35 15.26; C72 12.82 2.35 14.64; O73 12.13 2.27 13.56; H74 13.04 3.35 15.03; O75 8.89 4.40 13.52; C76 9.62 4.42 14.59; O77 10.18 3.42 15.04; H78 9.71 5.38 15.11"}, {"state": "HCOOH", "formula": "CH₂O₂", "bonded_neighbours_Å": {"H1": "O2 0.97"}, "bader_charges_e": {"H1": 0.59, "O4": -1.21}}, {"state": "HCl", "formula": "HCl", "bonded_neighbours_Å": {"H1": "Cl2 1.28"}, "bader_charges_e": {"H1": 0.29, "Cl2": -0.29}}, {"state": "the surface without its Mg atom and 2 Cl", "formula": "Mg₂₃Cl₄₆", "bonded_neighbours_Å": {"Cl46": "Mg20 2.39, Mg17 2.39", "Cl63": "Mg23 2.30, Mg17 2.50", "Cl57": "Mg15 2.29, Mg20 2.50", "Mg17": "Cl46 2.39, Cl63 2.50, Cl49 2.51, Cl56 2.58, Cl44 2.59, Cl32 2.61", "Mg23": "Cl63 2.30, Cl62 2.34, Cl56 2.39, Cl54 2.40", "Mg15": "Cl57 2.29, Cl59 2.34, Cl47 2.39, Cl58 2.40", "Cl56": "Mg23 2.39, Mg14 2.50, Mg17 2.58", "Mg14": "Cl44 2.46, Cl31 2.47, Cl40 2.47, Cl56 2.50, Cl41 2.53, Cl54 2.54"}, "gap_eV": {"r²SCAN+rVV10": 5.61, "HSE06-D3(BJ)": 6.21}, "dipole_e_Å": 0.23, "positions_Å": "Mg14 6.40 6.47 11.41; Mg15 13.34 -0.01 13.90; Mg17 9.42 4.27 11.63; Mg23 6.79 4.21 13.86; Cl46 9.98 1.95 11.47; Cl56 6.86 4.01 11.48; Cl57 12.39 2.07 14.11; Cl63 9.07 4.16 14.10"}, {"state": "Mg(HCOO)₂", "formula": "MgC₂H₂O₄", "bonded_neighbours_Å": {"Mg1": "O2 2.01, O4 2.01, O8 2.01, O6 2.01, C3 2.29, C7 2.29"}, "bader_charges_e": {"Mg1": 1.75, "O2": -1.32, "O4": -1.32, "O6": -1.32, "O8": -1.32}, "homo_lumo_gap_eV": {"r²SCAN+rVV10": 6.41, "HSE06-D3(BJ)": 7.83}, "positions_Å": "Mg1 8.18 9.00 8.19; O2 6.57 8.05 8.92; C3 7.34 7.04 9.04; O4 8.55 7.10 8.69; H5 6.93 6.11 9.44; O6 8.52 10.11 6.55; C7 9.02 10.96 7.34; O8 9.07 10.76 8.59; H9 9.43 11.89 6.93"}, {"state": "MgCl₂", "formula": "MgCl₂", "bonded_neighbours_Å": {"Mg1": "Cl3 2.17, Cl2 2.17"}, "bader_charges_e": {"Mg1": 1.7, "Cl3": -0.85}}]}, "run_times": ["r²SCAN+rVV10 relaxation in our DFT code, with the learned potential PET-MAD choosing the steps, 11 runs (69 to 78 atoms): 32 to 104 s each on 16 vCPUs (AMD EPYC, Intel Xeon).", "r²SCAN+rVV10 single point in our DFT code, with a search for lower electronic states, 11 runs (69 to 78 atoms): 41 to 170 s each on 16 vCPUs (AMD EPYC, Intel Xeon).", "search for low forms with the learned potential PET-MAD and D3(BJ), 7 runs (69 to 78 atoms): 419 to 2,202 s each on 16 vCPUs (AMD EPYC, Intel Xeon).", "search for low forms with the learned potential PET-MAD and D3(BJ) (72 atoms): 711 s on 32 vCPUs (AMD EPYC).", "rev-vdW-DF2 single point in our DFT code, with a search for lower electronic states, 5 runs (69 to 78 atoms): 30 to 65 s each on 16 vCPUs (AMD EPYC).", "RPBE single point in our DFT code, with a search for lower electronic states, 5 runs (69 to 78 atoms): 20 to 39 s each on 16 vCPUs (AMD EPYC, Intel Xeon).", "HSE06-D3(BJ) single point in our DFT code, with a search for lower electronic states, 3 runs (69 to 72 atoms): 12 to 16 s each on one H200.", "ωB97M-V single point in our DFT code, with a search for lower electronic states, 3 runs (69 to 72 atoms): 26 to 29 s each on one H200.", "HSE06-D3(BJ) single point in our DFT code, with a search for lower electronic states, 2 runs (75 to 78 atoms): 158 to 211 s each on 16 vCPUs (AMD EPYC).", "ωB97M-V single point in our DFT code, with a search for lower electronic states, 2 runs (75 to 78 atoms): 684 to 2,277 s each on 16 vCPUs (AMD EPYC, Intel Xeon).", "search for a molecule's low forms with the learned potential OrbMol-v2, 4 runs (2 to 9 atoms): 8 to 21 s each on 8 vCPUs (AMD EPYC).", "r²SCAN+rVV10 relaxation of a molecule in our DFT code, with the learned potential OrbMol-v2 choosing the steps, 4 runs (2 to 9 atoms): 13 to 29 s each on 16 vCPUs (AMD EPYC, Intel Xeon).", "r²SCAN+rVV10 single point of a molecule in our DFT code, with a search for lower electronic states, 4 runs (2 to 9 atoms): 36 to 46 s each on 8 vCPUs (AMD EPYC).", "rev-vdW-DF2 single point of a molecule in our DFT code, with a search for lower electronic states, 4 runs (2 to 9 atoms): 21 to 32 s each on 8 vCPUs (AMD EPYC).", "RPBE single point of a molecule in our DFT code, with a search for lower electronic states, 4 runs (2 to 9 atoms): 9 to 16 s each on 8 vCPUs (AMD EPYC).", "HSE06-D3(BJ) single point of a molecule in our DFT code, with a search for lower electronic states, 3 runs (2 to 5 atoms): 17 to 28 s each on 8 vCPUs (AMD EPYC).", "ωB97M-V single point of a molecule in our DFT code, with a search for lower electronic states, 3 runs (2 to 5 atoms): 52 to 72 s each on 8 vCPUs (AMD EPYC).", "HSE06-D3(BJ) single point of a molecule in our DFT code, with a search for lower electronic states (9 atoms): 31 s on 16 vCPUs (AMD EPYC).", "ωB97M-V single point of a molecule in our DFT code, with a search for lower electronic states (9 atoms): 103 s on 16 vCPUs (AMD EPYC).", "r²SCAN+rVV10 single point of the bulk crystal in our DFT code, with a search for lower electronic states (3 atoms): 4 s on 16 vCPUs (AMD EPYC).", "rev-vdW-DF2 single point of the bulk crystal in our DFT code, with a search for lower electronic states (3 atoms): 4 s on 16 vCPUs (AMD EPYC).", "RPBE single point of the bulk crystal in our DFT code, with a search for lower electronic states (3 atoms): 4 s on 16 vCPUs (AMD EPYC).", "HSE06-D3(BJ) single point of the bulk crystal in our DFT code, with a search for lower electronic states (3 atoms): 69 s on 16 vCPUs (AMD EPYC).", "ωB97M-V single point of the bulk crystal in our DFT code, with a search for lower electronic states (3 atoms): 16 s on one H200."]}